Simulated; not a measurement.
{"formula": "CuRhO2", "space_group": "R-3m", "property": "band gap", "method": {"name": "HSE06, without phonons or spin–orbit coupling, but for the values that name the coupling", "program": "dft", "known_error": "In our tests on 13 compounds of Ru, Rh or Os without moments, to which it gave under 2.3 eV, HSE06's gap was always wider than the measured one, by 0.35 eV on average."}, "notes": ["HSE06's band edges were sought on its k-mesh, at points where the ground state's bands lie at or near their edges, and where its own levels pointed to a narrower gap. So a place that symmetry doesn't fix is usually taken from those bands, and is only rough.", "Coordinates of k are in the reciprocal axes of the conventional cell."], "structure": {"cell": {"a": 3.085, "c": 17.023}, "sites": [["Cu", "3a", 0, 0, 0], ["Rh", "3b", 0, 0, 0.5], ["O", "6c", 0, 0, 0.1072]], "relaxed_in": "r²SCAN", "starting_structure": "a measured one from the Crystallography Open Database"}, "values": {"band_gap_eV": 2.25, "gap_type": "indirect", "valence_top_at": "near k = (0.27, 0.37, 1)", "conduction_bottom_at": "near k = (0, 0.32, 0.95)", "least_direct_gap_eV": 3.01, "least_direct_gap_at": "near k = (0, 0.31, 0.94)", "band_gap_with_spin_orbit_eV": 2.26}, "measured": ["The measured optical gap is about 1.9 eV, at an unstated temperature, by diffuse reflectance, on a powder, taken here to be of the form with space group R-3m (Gu et al., 2014).", "A measured optical gap includes the effect of vibrations, which usually narrow it, by as much as 1 eV in the widest gaps. The exciton's binding lowers it too, and only some calculations include that. It can lie above a calculated one where the gap is indirect or forbidden, or where it is read from a Tauc plot, which depends on the kind of transition that is assumed."], "ground_state": {"method": "r²SCAN", "program": "dft", "energy_above_hull_meV_per_atom": 0, "band_gap_eV": 0.99, "magnetic_order": "none"}, "notes_on_the_results": {"notes": ["The gap with spin–orbit coupling is HSE06's, plus the 0.01 eV that the coupling adds to the gap in r²SCAN on this structure."]}, "run_times": {"this_property": ["HSE06 single point with band energies (4 atoms, 432 k-points, bands at 4 k-points): 32 s on 16 vCPUs (Intel Xeon).", "r²SCAN+SOC single point with band energies (4 atoms, 256 k-points, with a search for the band edges): 21 s on 4 vCPUs (AMD EPYC).", "Together these used 9.9 vCPU-minutes.", "Of these, the runs added for a study of the band edges with spin–orbit coupling used 84 vCPU-seconds."]}}